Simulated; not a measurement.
{"formula": "C24H34N2O12", "space_group": "P-1", "property": "relaxed structure and formation energy", "method": {"name": "r²SCAN+rVV10", "program": "dft", "known_error": "On molecular and organic crystals with hydrogen in our tests, none with a Hubbard U, it put 14 formation energies 0.1 eV per atom below their measured enthalpies, and made volumes 5% too small, on average. Its competing phases and elements may have used any of our builds. Put on one zero, their energies agreed within 0.13 meV per atom in nine of ten, but about one magnetic run in fifty ended in another state."}, "notes": ["The hull is built from a list of measured and predicted phases of these elements, in the same method. Most of those were relaxed by a learned potential and then loosely by DFT, which in a few left the potential's cell as it was.", "The formation energy leaves out zero-point energy, which matters with so much hydrogen, and in our tests those of compounds rich in N–H bonds lay 0.06 to 0.19 eV per atom below their measured enthalpies.", "The cohesive energy is relative to free atoms, and not to free molecules.", "An organic compound can lie far above the hull and still keep, since its bonds change only over high barriers.", "The groups are judged by their atoms' distances, and leave out bonds to metals.", "A label such as C1 counts that element's sites, in the structure's order.", "The formation energy is relative to graphite, H₂ molecules, O₂ molecules and N₂ molecules.", "Our list of phases has no other structure of this formula, so none was compared.", "In a crystal of molecules, the gap in r²SCAN+rVV10 was typically 35 to 45% narrower than by G₀W₀ in our tests."], "values": {"formation_energy_eV_per_atom": -0.451, "energy_above_hull_meV_per_atom": 143, "cohesive_energy_eV_per_atom": 4.73, "band_gap_eV": 2.18, "gap_is_direct": false, "least_direct_gap_eV": 2.23, "density_g_per_cm3": 1.41, "volume_Å3_per_atom": 8.87, "magnetic_order": "none", "covalent_groups_of_non_metals_per_formula_unit": {"C4H4O4": 1, "C8H12NO": 2, "C4H2O4": 1, "H2O": 2}, "dimensions_of_bonding": 0, "is_polar": false, "nearest_neighbours_Å": {"H–O": 0.98, "H–N": 1.03, "C–H": 1.08, "C–O": 1.23, "C–C": 1.33}, "neighbours": {"C1, C4, C5, C10, C11 and C12": "1 H at 1.08 to 1.09 Å and 2 C at 1.33 to 1.49 Å (C–C–C 120 to 123°)", "C2 and C7": "2 O at 1.23 to 1.32 Å (124° apart) and 1 C at 1.48 to 1.49 Å", "C3": "2 H at 1.09 Å (108° apart), 1 N at 1.49 Å and 1 C at 1.52 Å (N–C–C 111°)", "C6": "2 H at 1.09 Å (107° apart) and 2 C at 1.50 and 1.52 Å (C–C–C 111°)", "C8": "3 C (1 at 1.39, 1 at 1.40 and 1 at 1.50 Å)", "C9": "1 O at 1.36 Å and 2 C at 1.39 and 1.40 Å", "H1 and H8": "1 N at 1.03 Å, facing 1 O at 1.87 to 1.98 Å (N–H···O 139 to 161°)", "H2, H3, H7, H10, H11, H12, H13, H14, H15 and H17": "1 C at 1.08 to 1.09 Å", "H4": "1 N at 1.05 Å, facing 1 O at 1.67 Å (N–H···O 175°)", "H5": "1 O at 0.98 Å, facing 1 O at 1.80 Å (O–H···O 177°)", "H6": "1 O at 1.04 Å, facing 1 O at 1.47 Å (O–H···O 169°)", "H9 and H16": "1 O at 0.99 Å, facing 1 O at 1.65 to 1.73 Å (O–H···O 171 to 175°)", "O1 and O6": "1 H at 0.99 to 1.04 Å and 1 C at 1.32 to 1.36 Å", "O2, O4 and O5": "1 C at 1.23 to 1.27 Å", "O3": "2 H at 0.98 and 0.99 Å (106° apart)", "N": "3 H (2 at 1.03 and 1 at 1.05 Å) and 1 C at 1.49 Å"}, "lowest_mixture_of_other_formulas": [{"formula": "H2O", "space_group": "R-3", "share_of_atoms": 0.417, "formation_energy_eV_per_atom": -1.067, "structure_is_from": "the Materials Project"}, {"formula": "C", "share_of_atoms": 0.319}, {"formula": "NH3·H2O", "space_group": "Pbca", "share_of_atoms": 0.194, "formation_energy_eV_per_atom": -0.675}, {"formula": "CH4", "space_group": "I-43m", "share_of_atoms": 0.069, "formation_energy_eV_per_atom": -0.258, "structure_is_from": "the Materials Project"}], "energy_above_that_mixture_meV_per_atom": 143}, "structure": {"cell": {"a": 8.821, "b": 8.892, "c": 9.331, "alpha": 117.63, "beta": 98.14, "gamma": 91.53}, "sites": [["C", "2i", 0.0403, 0.0761, 0.0321], ["C", "2i", 0.0952, 0.1417, 0.9272], ["C", "2i", 0.1477, 0.7204, 0.3069], ["C", "2i", 0.2671, 0.1299, 0.4743], ["C", "2i", 0.2904, 0.2716, 0.4512], ["C", "2i", 0.3003, 0.8247, 0.406], ["C", "2i", 0.3162, 0.5201, 0.8731], ["C", "2i", 0.3251, 0.9768, 0.3788], ["C", "2i", 0.3732, 0.262, 0.3309], ["C", "2i", 0.405, 0.9688, 0.2573], ["C", "2i", 0.4297, 0.1094, 0.2325], ["C", "2i", 0.4293, 0.4604, 0.9648], ["H", "2i", 0.0152, 0.5058, 0.2708], ["H", "2i", 0.0636, 0.1599, 0.1634], ["H", "2i", 0.0522, 0.798, 0.3403], ["H", "2i", 0.1195, 0.6159, 0.4629], ["H", "2i", 0.1249, 0.8252, 0.7118], ["H", "2i", 0.1415, 0.3595, 0.9258], ["H", "2i", 0.1454, 0.6705, 0.1753], ["H", "2i", 0.206, 0.4944, 0.3037], ["H", "2i", 0.2116, 0.681, 0.7295], ["H", "2i", 0.2058, 0.1392, 0.5708], ["H", "2i", 0.2484, 0.3913, 0.5284], ["H", "2i", 0.3002, 0.8673, 0.5363], ["H", "2i", 0.3948, 0.7448, 0.3723], ["H", "2i", 0.3911, 0.3504, 0.9767], ["H", "2i", 0.4512, 0.8511, 0.1818], ["H", "2i", 0.4786, 0.3918, 0.2487], ["H", "2i", 0.4947, 0.1027, 0.1398], ["O", "2i", 0.1126, 0.3096, 1.0009], ["O", "2i", 0.12, 0.0516, 0.7877], ["O", "2i", 0.1231, 0.7011, 0.6654], ["O", "2i", 0.1766, 0.4612, 0.8447], ["O", "2i", 0.3623, 0.6257, 0.8301], ["O", "2i", 0.3942, 0.4037, 0.3122], ["N", "2i", 0.1196, 0.5727, 0.3373]], "relaxed_in": "r²SCAN+rVV10", "before_relaxation": {"source": "a measured one from the Crystallography Open Database", "space_group": "P-1", "cell": {"a": 8.878, "b": 8.977, "c": 9.469, "alpha": 116.91, "beta": 97.83, "gamma": 91.1}, "sites": [["C", "2i", 0.041, 0.0725, 0.0301], ["C", "2i", 0.0961, 0.1394, 0.9276], ["C", "2i", 0.15, 0.7202, 0.3033], ["C", "2i", 0.2705, 0.119, 0.4676], ["C", "2i", 0.2922, 0.2605, 0.4472], ["C", "2i", 0.3037, 0.8157, 0.3954], ["C", "2i", 0.3167, 0.5151, 0.8716], ["C", "2i", 0.3282, 0.9698, 0.3719], ["C", "2i", 0.373, 0.2551, 0.3297], ["C", "2i", 0.4078, 0.9666, 0.2538], ["C", "2i", 0.4303, 0.1075, 0.2323], ["C", "2i", 0.4299, 0.463, 0.969], ["H", "2i", 0.0228, 0.5215, 0.277], ["H", "2i", 0.0656, 0.1365, 0.1434], ["H", "2i", 0.0684, 0.7966, 0.3366], ["H", "2i", 0.1195, 0.6126, 0.4432], ["H", "2i", 0.122, 0.805, 0.7], ["H", "2i", 0.147, 0.355, 0.931], ["H", "2i", 0.1486, 0.6807, 0.1871], ["H", "2i", 0.1945, 0.5023, 0.3017], ["H", "2i", 0.203, 0.673, 0.713], ["H", "2i", 0.2152, 0.1238, 0.5484], ["H", "2i", 0.2518, 0.3614, 0.5136], ["H", "2i", 0.3078, 0.8497, 0.5111], ["H", "2i", 0.3862, 0.7418, 0.3572], ["H", "2i", 0.3996, 0.372, 0.9873], ["H", "2i", 0.4476, 0.8656, 0.1865], ["H", "2i", 0.465, 0.391, 0.264], ["H", "2i", 0.4848, 0.1028, 0.151], ["O", "2i", 0.1137, 0.3046, 0.9995], ["O", "2i", 0.1204, 0.0523, 0.7918], ["O", "2i", 0.1247, 0.6976, 0.6587], ["O", "2i", 0.1792, 0.4561, 0.8454], ["O", "2i", 0.3608, 0.6137, 0.8221], ["O", "2i", 0.3901, 0.3984, 0.3125], ["N", "2i", 0.1187, 0.5735, 0.3324]]}}, "measured": ["Measured at 123 K: a = 8.878 Å, b = 8.977 Å, c = 9.469 Å, α = 116.91°, β = 97.83° and γ = 91.10° (Briggs et al., Acta Crystallographica B, 2012; COD 2105239). The relaxed volume is 3.9% smaller. In the measured cell, the relaxed fractional coordinates put every atom but H within 0.11 Å of its measured place, and every H within 0.25 Å. A measured place of H is often rough, above all where it was found with X-rays, which hardly see H and put it too near the atom that it is bonded to."], "notes_on_the_results": {"notes": ["DFT reaches this structure both by itself and after a learned potential has taken the relaxation's first steps. No distortion of lower symmetry was looked for, except any that an order of spins or orbitals brings, so the crystal may be unstable against one.", "The strongest bonds, judged by their lengths, form separate C₈H₁₂ON, C₄H₄O₄, C₄H₂O₄ and H₂O groups, and the shortest contact between those is H–O at 1.47 Å. Between atoms other than H it is O–O at 2.51 Å.", "No moments survive from a start with parallel spins.", "The band gap is indirect, from the zone-boundary point k = (0, 0.5, −0.5) to the zone-boundary point k = (0, 0, 0.5). The least direct gap lies at a point near k = (0.2, 0.6, −0.38). Here k is in the reciprocal axes of the conventional cell."]}, "run_times": {"relaxation_and_ground_state": ["The learned potential PET-MAD, first guess at the structure, which DFT may not use (72 atoms): 48 s on 4 vCPUs (AMD EPYC).", "r²SCAN+rVV10 single point, 2 runs (72 atoms, 18 k-points, spin-polarised): 14 s each on 16 vCPUs (AMD EPYC).", "r²SCAN+rVV10 relaxation, 3 runs (72 atoms): from 25 s (72 k-points, 2 steps) to 39 s (18 k-points, 17 steps) on 16 vCPUs (AMD EPYC), summing to 94 s.", "r²SCAN+rVV10 single point with band energies, 2 runs (72 atoms, 18 k-points): 22 s (bands at 52 k-points) and 27 s (bands at 97 k-points) on 16 vCPUs (AMD EPYC).", "Together these used 49 vCPU-minutes."]}}